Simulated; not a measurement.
{"formula": "Tl2UO4", "space_group": "I4/mmm", "property": "effective masses", "method": {"name": "r²SCAN without spin–orbit coupling or phonons, as the bare bands' conductivity masses, averaged over each edge's carriers at 300 K", "program": "The DFT code and BoltzTraP2 26.3.1"}, "notes": ["A carrier's mass is the harmonic mean over directions.", "The distance to the next band is the least at one k-point, among the states within 0.1 eV of the edge.", "In reality an actinide's 5f bands are much changed by spin–orbit coupling and by correlation, which are left out, so the figures for any edge that is made of them are only a rough guide.", "Coordinates of k are in the reciprocal axes of the conventional cell.", "The remaining notes are on the crystal's structure and ground state.", "Where empty 5f levels set the gap, that in r²SCAN can be far narrower than a hybrid functional's, and we haven't tested it against measurement.", "With spin–orbit coupling a gap in r²SCAN is usually too narrow, so it needn't be nearer the real one than the gap without."], "caution": "Some of these results are doubtful; see the notes after them.", "values": {"electron_mass_mₑ": 14, "electron_masses_by_direction_mₑ": {"in the ab plane": 12, "along c": 18}, "electron_density_of_states_mass_mₑ": 20, "effective_density_of_conduction_states_at_300_K_per_cm3": 2.2e+21, "conduction_bottom_at": "near k = (0.29, 0.29, 1)", "distance_to_the_next_conduction_band_eV": 0.09, "hole_mass_mₑ": 0.64, "hole_masses_by_direction_mₑ": {"in the ab plane": 1.5, "along c": 0.3}, "hole_density_of_states_mass_mₑ": 0.85, "effective_density_of_valence_states_at_300_K_per_cm3": 2e+19, "valence_top_at": "Γ", "distance_to_the_next_valence_band_eV": 0.84}, "structure": {"cell": {"a": 4.354, "c": 13.865}, "sites": [["Tl", "4e", 0, 0, 0.3463], ["U", "2a", 0, 0, 0], ["O", "4c", 0, 0.5, 0], ["O", "4e", 0, 0, 0.1386]], "relaxed_in": "r²SCAN", "starting_structure": "a calculated one from the Materials Project"}, "ground_state": {"method": "r²SCAN", "program": "dft", "energy_above_hull_meV_per_atom": 13, "magnetic_order": "none"}, "notes_on_the_results": {"notes": ["HSE06 puts the conduction bottom at zone-boundary point k = (0.5, 0.5, 0), so the electrons' masses may differ from these.", "The remaining notes are on the crystal's structure and ground state.", "The crystal lies 13 meV per atom above another structure of this formula, one from our own calculations in space group Cmce."], "on_the_method": {"known_error": "We have no test on bands as narrow as its electrons', whose masses depend strongly on the functional, and whose real carriers often hop as small polarons."}}, "run_times": {"this_property": ["r²SCAN single point with band energies, 4 runs (7 atoms, 64 k-points): from 6 s (bands at 48 k-points) to 9 s (bands at 100 k-points) on 4 vCPUs, summing to 31 s.", "r²SCAN single point with band energies, 2 runs (7 atoms, 64 k-points, bands at 320 k-points): 9 to 16 s each on 16 vCPUs (Intel Xeon).", "BoltzTraP2, band interpolation and Boltzmann transport (7 atoms, 5 bands, 388 irreducible k-points): 16 s on 4 vCPUs (AMD EPYC).", "Together these used 9.8 vCPU-minutes."]}}